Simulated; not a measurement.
{"formula": "CaAl2GeO6", "space_group": "C2/c", "property": "Bader charges", "method": {"name": "r²SCAN, with Bader's analysis of the density", "program": "our DFT code", "known_error": "In our tests on over 100 crystals, our DFT code's and VASP's mean charges of an element differed by 0.01 e in the median, and by about 0.3 e at most, in perchlorates, where our DFT code's match a calculation with all the electrons."}, "notes": ["Sites are numbered by element in the order of the structure's list, and are given only where an element's atoms differ by 0.05 e or more.", "A Bader charge is not an oxidation state: in a salt it's usually smaller, and in an alloy it also counts how the atoms share the space.", "Our own script averages the atoms' charges, and gives any maximum of the density on a bond between two like atoms of a non-metal or metalloid to those atoms.", "The remaining notes are on the crystal's structure and ground state.", "The gap in r²SCAN is typically 20 to 30% too narrow, by our tests."], "values": {"mean_charges_e": {"Ca": 1.64, "Al": 2.58, "Ge": 2.47, "O": -1.55}, "charges_of_unlike_sites_e": {"O1": -1.45, "O2": -1.71, "O3": -1.48}, "mean_basin_volumes_Å3": {"Ca": 12.4, "Al": 3.4, "Ge": 8.1, "O": 15.8}}, "structure": {"cell": {"a": 8.641, "b": 10.691, "c": 5.872, "beta": 115.61}, "sites": [["Ca", "4e", 0, 0.1047, 0.25], ["Al", "8f", 0.1291, 0.4246, 0.1658], ["Ge", "4e", 0, 0.8055, 0.25], ["O", "8f", 0.0959, 0.2655, 0.0454], ["O", "8f", 0.1204, 0.4479, 0.4639], ["O", "8f", 0.1333, 0.0856, 0.6925]], "relaxed_in": "r²SCAN", "starting_structure": "a calculated one from the Alexandria database"}, "ground_state": {"method": "r²SCAN", "program": "our DFT code", "energy_above_hull_meV_per_atom": 84, "magnetic_order": "none"}, "run_times": {"this_property": ["Our DFT code, r²SCAN single point with Bader charges (20 atoms, 175 k-points): 9 s on 16 vCPUs (AMD EPYC)."]}}